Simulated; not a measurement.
{"formula": "C2H8N6O2", "space_group": "Pna2_1", "property": "Bader charges", "method": {"name": "r²SCAN+rVV10, with Bader's analysis of the density", "program": "our DFT code", "known_error": "In our tests on over 100 crystals, our DFT code's and VASP's mean charges of an element differed by 0.01 e in the median, and by about 0.3 e at most, in perchlorates, where our DFT code's match a calculation with all the electrons."}, "notes": ["Sites are numbered by element in the order of the structure's list, and are given only where an element's atoms differ by 0.05 e or more.", "A Bader charge is not an oxidation state: in a salt it's usually smaller, and in an alloy it also counts how the atoms share the space.", "Our own script averages the atoms' charges, and gives any maximum of the density on a bond between two like atoms of a non-metal or metalloid to those atoms.", "The remaining notes are on the crystal's structure and ground state.", "In a crystal of molecules, the gap in r²SCAN+rVV10 was typically 35 to 45% narrower than by G₀W₀ in our tests."], "structure": {"cell": {"a": 9.244, "b": 4.517, "c": 14.101}, "sites": [["C", "4a", 0.0081, 0.0699, 0], ["C", "4a", 0.213, 0.5591, 0.3475], ["H", "4a", 0.0115, 0.6542, 0.6699], ["H", "4a", 0.0152, 0.743, 0.8983], ["H", "4a", 0.059, 0.4392, 0.5844], ["H", "4a", 0.0972, 0.2688, 0.8083], ["H", "4a", 0.1977, 0.288, 0.0357], ["H", "4a", 0.1676, 0.0611, 0.2495], ["H", "4a", 0.1761, 0.7726, 0.179], ["H", "4a", 0.2202, 0.2444, 0.453], ["O", "4a", 0.0807, 0.5248, 0.3333], ["O", "4a", 0.1237, 0.9656, 0.5156], ["N", "4a", 0.0291, 0.4612, 0.1139], ["N", "4a", 0.0736, 0.9095, 0.9302], ["N", "4a", 0.0898, 0.2651, 0.0478], ["N", "4a", 0.2043, 0.2399, 0.7948], ["N", "4a", 0.2217, 0.9089, 0.9198], ["N", "4a", 0.2369, 0.9104, 0.2208]], "relaxed_in": "r²SCAN+rVV10", "starting_structure": "a measured one from the Crystallography Open Database"}, "values": {"mean_charges_e": {"C": 1.99, "H": 0.46, "O": -1.29, "N": -0.85}, "charges_of_unlike_sites_e": {"H1": 0.4, "H2": 0.52, "H3": 0.41, "H4": 0.5, "H5": 0.51, "H6": 0.38, "H7": 0.44, "H8": 0.51, "N1": -0.69, "N2": -0.89, "N3": -0.94, "N4": -0.94, "N5": -0.89, "N6": -0.71}, "mean_basin_volumes_Å3": {"C": 3.8, "H": 3.2, "O": 16.0, "N": 13.4}}, "ground_state": {"method": "r²SCAN+rVV10", "program": "our DFT code", "energy_above_hull_meV_per_atom": 208, "magnetic_order": "none"}, "run_times": {"this_property": ["Our DFT code, r²SCAN+rVV10 single point with Bader charges (72 atoms, 72 k-points): 47 s on 16 vCPUs (Intel Xeon)."]}}